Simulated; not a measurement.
{"formula": "WS2", "space_group": "P6_3/mmc", "property": "a dopant's or impurity's charge states, levels and formation energy", "of": {"defect": "La on W's site"}, "series": ["Guests on W's site in WS2 (P6_3/mmc)", "La on W's site in different crystals"], "results": {"r²SCAN+rVV10": {"method": {"name": "r²SCAN+rVV10 supercell at one k-point, searched from several starting structures in PBEsol, corrected for its size, and set against HSE06's band edges, with the energies of the states that are stable or nearly so from a larger supercell of 114 atoms at four k-points", "program": "VASP 6.6.1 for the supercells and the alignment of the band edges, and our DFT code for the host's permittivities, gap in HSE06 and competing phases, with our own scripts for the search, the relaxations and the size correction", "known_error": "As it's run here, 23 levels of single acceptors were 0.20 eV from measured ones on average, or 48% of their mean depth, and mostly too deep. It gave no value for 1 more, which may be the harder ones. The tests of the method as it's run here weren't blind: the calculation, and our rules for which values count, were refined after results on those cases had been seen, though nothing was fitted to them. With earlier builds and no larger supercell, a blind test missed our pass mark on 15 acceptors, whose depths were 0.20 eV from measured ones on average (75% of the mean depth), and mostly too large. Formation energies were checked only for 8 interstitial 3d metals in Si, and were 0.43 eV (16%) from measured ones on average, and mostly too low.", "formation_energies": "They are VASP's, all raised by 0.05 eV, which is our DFT code's difference from it on single points at a charge of −2, each with its own elements. That is because VASP's PAW files here are lighter."}, "values": {"host_band_gap_in_HSE06_eV": 1.58, "stable_charges": [0, -1, -2, -3], "transition_levels": [{"charges": "0/-1", "above_valence_band_eV": 0.37, "below_conduction_band_eV": 1.21}, {"charges": "-1/-2", "above_valence_band_eV": 0.62, "below_conduction_band_eV": 0.96}, {"charges": "-2/-3", "above_valence_band_eV": 1.25, "below_conduction_band_eV": 0.33}], "formation_energy_with_fermi_level_at_valence_band_top_eV": {"0": 6.08, "-1": 6.45, "-2": 7.07, "-3": 8.32}, "formation_energy_with_fermi_level_in_mid_gap_eV": 5.49, "growth_for_these_energies": {"favours_the_defect": "most", "chemical_potentials_from_elements_at_0_K_eV": {"La": -5.71, "W": -1.92}, "in_equilibrium_with": ["solid LaS₂ from the Materials Project"]}, "unpaired_electrons": {"0": null, "-1": null, "-2": 1, "-3": 0}, "capture_of_a_carrier": {"check_of_the_relaxation_energy": {"method": "r²SCAN+rVV10 in VASP, on its own structures, corrected for each cell's size", "in_the_first_supercell_at_one_k_point_eV": 0.03, "in_114_atoms_with_four_k_points_eV": 0.01}, "charge_before": 0, "captures": "electron", "zero_phonon_line_eV": 1.21, "relaxation_energy_eV": 0.03, "mean_phonon_energy_meV": null, "huang_rhys_factor": null, "classical_barrier_to_nonradiative_capture_eV": null, "emission_peak_if_radiative_eV": 1.18, "emission_width_at_300_K_eV": 0.1}}, "bader_charges": {"method": "Bader's partition of r²SCAN+rVV10's density in our DFT code, on VASP's structures and spins, in units of e. They are usually much smaller than formal charges.", "by_the_cell's_charge": {"0": {"guest": 1.56, "atom_that_it_replaces": 1.46, "nearest_neighbours": [{"element": "W", "count": 2, "mean_charge": 1.47, "in_the_perfect_crystal": 1.46}, {"element": "S", "count": 6, "mean_charge": -0.78, "in_the_perfect_crystal": -0.73}]}, "−1": {"guest": 1.53, "atom_that_it_replaces": 1.46, "nearest_neighbours": [{"element": "W", "count": 2, "mean_charge": 1.43, "in_the_perfect_crystal": 1.46}, {"element": "S", "count": 6, "mean_charge": -0.81, "in_the_perfect_crystal": -0.73}]}, "−2": {"guest": 1.5, "atom_that_it_replaces": 1.46, "nearest_neighbours": [{"element": "W", "count": 5, "mean_charge": 1.39, "in_the_perfect_crystal": 1.46}, {"element": "S", "count": 6, "mean_charge": -0.84, "in_the_perfect_crystal": -0.73}]}, "−3": {"guest": 1.46, "atom_that_it_replaces": 1.46, "nearest_neighbours": [{"element": "W", "count": 4, "mean_charge": 1.35, "in_the_perfect_crystal": 1.46}, {"element": "S", "count": 6, "mean_charge": -0.87, "in_the_perfect_crystal": -0.73}]}}}, "second_code": {"method": "Our DFT code repeated the stable states in r²SCAN+rVV10 as single points on VASP's structures and spins, with its own PAW files and its own energies of the elements. It then searched each for a lower electronic state, with the spin free and the atoms held. The structures, the band edges, any change in a larger supercell and any hydrogen-like estimate are taken from the first calculation, so those aren't checked.", "levels_above_valence_band": {"(0/−1)": {"VASP_eV": 0.37, "dft_eV": 0.37, "difference_as_percent_of_the_gap": -0.3}, "(−1/−2)": {"VASP_eV": 0.62, "dft_eV": 0.61, "difference_as_percent_of_the_gap": -0.8}, "(−2/−3)": {"VASP_eV": 1.25, "dft_eV": 1.23, "difference_as_percent_of_the_gap": -1.3}}, "formation_energy_from_the_elements_in_mid_gap": {"VASP_eV": 1.66, "dft_eV": 1.7, "difference_as_percent": 2.8}, "search_by_charge": {"0": "It found no state more than 0.05 eV lower.", "−1": "It found no state more than 0.05 eV lower.", "−2": "It found no state more than 0.05 eV lower.", "−3": "It found no state more than 0.05 eV lower."}}, "g0w0": {"method": "Our DFT code ran G₀W₀ from r²SCAN, without spin–orbit coupling, on the host's own cell, with a k-mesh of 5×5×2, and on the defect's closed shells, with the supercell's 54 sites and one k-point. A closed shell's quasiparticle gives the level with the atoms held, and our own code corrects that for the cell's size, taking its charge as a point. It also adds the change that treating the layers as dielectric slabs makes to r²SCAN+rVV10's level in that cell. VASP's energy of the relaxation that follows is added where an electron leaves, and subtracted where one arrives. A level that takes several electrons at once is the mean of its steps. These levels weren't converged in the cell's size or checked against measurements, and a d or f level can depend strongly on the functional from which G₀W₀ starts.", "host's_gap_eV": 1.58, "levels": {"(−2/−3)": {"r²SCAN+rVV10's_level_as_percent_of_HSE06's_gap": 79, "G₀W₀'s_level_above_its_valence_band_eV": 1.33, "as_percent_of_its_gap": 84, "steps": [{"from_charge": -3, "to_charge": -2, "G₀W₀'s_level_with_the_atoms_held_eV": 1.25, "r²SCAN+rVV10's_relaxation_energy_eV": 0.03, "change_in_a_larger_supercell_eV": 0.05}]}}}}, "HSE06": {"method": {"name": "HSE06 supercell at one k-point, with the atoms relaxed from where r²SCAN+rVV10 left them after a search in PBEsol, and corrected for its size, with r²SCAN+rVV10's changes of energy in a larger supercell of 114 atoms at four k-points", "program": "Our DFT code, after the semilocal runs in VASP 6.6.1, with our own scripts for the search, the relaxations and the size correction", "known_error": "As it's run here, 22 levels of single acceptors were 0.12 eV from measured ones on average, or 29% of their mean depth. It gave no value for 2 more, which may be the harder ones. The tests of the method as it's run here weren't blind: the calculation, and our rules for which values count, were refined after results on those cases had been seen, though nothing was fitted to them."}, "values": {"host_band_gap_eV": 1.59, "stable_charges": [0, -1, -2, -3], "transition_levels": [{"charges": "0/-1", "above_valence_band_eV": 0.25, "below_conduction_band_eV": 1.34}, {"charges": "-1/-2", "above_valence_band_eV": 0.48, "below_conduction_band_eV": 1.11}, {"charges": "-2/-3", "above_valence_band_eV": 1.12, "below_conduction_band_eV": 0.47}], "capture_of_a_carrier": {"check_of_the_relaxation_energy": {"method": "r²SCAN+rVV10 in VASP, on its own structures, corrected for each cell's size", "in_the_first_supercell_at_one_k_point_eV": 0.03, "in_114_atoms_with_four_k_points_eV": 0.01}, "charge_before": 0, "captures": "electron", "zero_phonon_line_eV": 1.34, "relaxation_energy_eV": 0.02, "mean_phonon_energy_meV": null, "huang_rhys_factor": null, "classical_barrier_to_nonradiative_capture_eV": null, "emission_peak_if_radiative_eV": 1.32, "emission_width_at_300_K_eV": 0.08}}}, "DD-RSH-CAM": {"method": {"name": "DD-RSH-CAM supercell at one k-point, with the atoms relaxed from where r²SCAN+rVV10 left them after a search in PBEsol, and corrected for its size, with r²SCAN+rVV10's changes of energy in a larger supercell of 114 atoms at four k-points", "program": "Our DFT code, after the semilocal runs in VASP 6.6.1, with our own scripts for the search, the relaxations and the size correction", "known_error": "As it's run here, 20 levels of single acceptors were 0.53 eV from measured ones on average, or 122% of their mean depth, and mostly too deep. We count that as a miss. It gave no value for 4 more, which may be the harder ones. The tests of the method as it's run here weren't blind: the calculation, and our rules for which values count, were refined after results on those cases had been seen, though nothing was fitted to them."}, "values": {"host_band_gap_eV": 1.62, "stable_charges": [0, -1, -2, -3], "transition_levels": [{"charges": "0/-1", "above_valence_band_eV": 0.29, "below_conduction_band_eV": 1.33}, {"charges": "-1/-2", "above_valence_band_eV": 0.53, "below_conduction_band_eV": 1.09}, {"charges": "-2/-3", "above_valence_band_eV": 1.16, "below_conduction_band_eV": 0.46}], "capture_of_a_carrier": {"check_of_the_relaxation_energy": {"method": "r²SCAN+rVV10 in VASP, on its own structures, corrected for each cell's size", "in_the_first_supercell_at_one_k_point_eV": 0.03, "in_114_atoms_with_four_k_points_eV": 0.01}, "charge_before": 0, "captures": "electron", "zero_phonon_line_eV": 1.33, "relaxation_energy_eV": 0.02, "mean_phonon_energy_meV": null, "huang_rhys_factor": null, "classical_barrier_to_nonradiative_capture_eV": null, "emission_peak_if_radiative_eV": 1.3, "emission_width_at_300_K_eV": 0.08}}}}, "agreement": "The functionals r²SCAN+rVV10, HSE06 and DD-RSH-CAM agree that this defect can turn negative (an acceptor level), and that it is stable at a charge of 0, −1, −2 and −3. A level counts here however deep it is, and needn't dope the crystal. Of the levels that can be compared, (−1/−2) differs most: r²SCAN+rVV10, HSE06 and DD-RSH-CAM put it 39%, 30% and 33% of the way up their gaps, and differ by 9% of the gap. These results aren't independent: the hybrids start from r²SCAN+rVV10's structures and spins, or from each other's, and try no other charge, and r²SCAN+rVV10 takes HSE06's band edges.", "formation_energy_from_the_elements_in_mid_gap": {"about": "The guest comes from its element at 0 K, and any atom that it replaces returns to its own, so no compound limits their chemical potentials. The Fermi level is in the middle of HSE06's gap, and each method has its own lowest charge there. The elements have r²SCAN's structures and magnetic orders in each method, but for weak moments and moves worth under 0.05 eV, and any change that r²SCAN found in a larger supercell is added in each. Unless it's noted otherwise, the r²SCAN and rev-vdW-DF2 values are VASP's, shifted by our DFT code's difference from it on single points in r²SCAN. The HSE06 value comes from the same code and supercells as its levels, with no dispersion forces. The rev-vdW-DF2 value comes from single points in VASP on r²SCAN's structures and spins, at each charge within 0.5 eV of the lowest in r²SCAN. HSE06's and rev-vdW-DF2's formation energies haven't been checked against measurements. HSE06's value rests on elemental La and W, and a hybrid is poorly suited to a metal with partly filled d bands.", "r²SCAN+rVV10": {"program": "VASP, shifted towards our DFT code", "charge": -2, "energy_eV": 1.7}, "HSE06": {"program": "our DFT code", "charge": -2, "energy_eV": 1.71, "by_charge_with_fermi_level_at_valence_band_top_eV": {"0": 2.57, "−1": 2.82, "−2": 3.3, "−3": 4.42}}, "rev-vdW-DF2": {"program": "VASP, shifted towards our DFT code", "charge": -2, "energy_eV": 1.7}, "agreement": {"on_the_sign": "they agree", "spread_eV": 0.01, "spread_as_percent_of_the_mean_size": 1}}, "explaining_quantities": {"about": "These are for the first supercell, and the charges that came out stable, except those whose energy is only an estimate. Each functional relaxes from the last one's structure, and stops once it's predicted to gain under 8 meV more (16 in r²SCAN, after its first step), so distances may be a few hundredths of an Å off its own minimum, or still the last one's. One k-point can split bonds that should be equal, by as much as 6% for a soft centre in a narrow gap, and so a splitting of that size doesn't show a real distortion. A guest's move off its site may be false too. Orbitals are Kohn–Sham ones at the supercell's one k-point, which misses the band edges, and count from that functional's own valence-band top with no correction for the cell's charge, so they aren't transition levels. The nearest atoms needn't all be bonded.", "host_band_edges_on_r²SCAN+rVV10's_structure_with_the_mean_potentials_aligned": {"r²SCAN+rVV10": {"valence_band_top_eV": 0.0, "conduction_band_bottom_eV": 1.15}, "HSE06": {"valence_band_top_eV": -0.25, "conduction_band_bottom_eV": 1.33}}, "host_static_permittivity_in_r²SCAN_principal_values": [5.4, 13.3, 13.3], "r²SCAN+rVV10": {"moments_and_shares": "within VASP's atomic spheres", "nearest_atoms_of_the_replaced_atom_Å": {"S": [2.4, 2.4, 2.41, 2.41, 2.41, 2.41]}, "by_charge": {"0": {"is_settled": false, "nearest_atoms_Å": {"S": [2.67, 2.67, 2.67, 2.67, 2.67, 2.68], "W": [3.26, 3.26, 3.27, 3.28, 3.28, 3.29]}, "guest_off_its_site_Å": 0.02, "largest_move_of_a_host_atom_Å": 0.3, "the_cell's_moment_μB": 1, "moment_on_the_guest_μB": 0.06, "highest_filled_orbital": {"eV": -0.37, "percent_on_the_guest": 2}, "lowest_empty_orbital": {"eV": -0.09, "percent_on_the_guest": 7}}, "-1": {"is_settled": false, "no_atom_moved_in_this_functional": true, "nearest_atoms_Å": {"S": [2.67, 2.67, 2.68, 2.68, 2.68, 2.69], "W": [3.26, 3.26, 3.27, 3.27, 3.27, 3.27]}, "guest_off_its_site_Å": 0.01, "largest_move_of_a_host_atom_Å": 0.3, "the_cell's_moment_μB": 2, "moment_on_the_guest_μB": 0.12, "highest_filled_orbital": {"eV": 0.0, "percent_on_the_guest": 7}, "lowest_empty_orbital": {"eV": 0.35, "percent_on_the_guest": 6}}, "-2": {"no_atom_moved_in_this_functional": true, "nearest_atoms_Å": {"S": [2.67, 2.67, 2.67, 2.67, 2.68, 2.68], "W": [3.22, 3.23, 3.24, 3.26, 3.26, 3.26]}, "guest_off_its_site_Å": 0.03, "largest_move_of_a_host_atom_Å": 0.31, "the_cell's_moment_μB": 1, "moment_on_the_guest_μB": 0.07, "highest_filled_orbital": {"eV": 0.46, "percent_on_the_guest": 6}, "lowest_empty_orbital": {"eV": 0.7, "percent_on_the_guest": 8}}, "-3": {"no_atom_moved_in_this_functional": true, "nearest_atoms_Å": {"S": [2.66, 2.66, 2.68, 2.68, 2.68, 2.68], "W": [3.23, 3.23, 3.23, 3.23, 3.25, 3.25]}, "guest_off_its_site_Å": 0.02, "largest_move_of_a_host_atom_Å": 0.29, "the_cell's_moment_μB": 0, "highest_filled_orbital": {"eV": 0.81, "percent_on_the_guest": 8}, "lowest_empty_orbital": {"eV": 1.41, "percent_on_the_guest": 0}}}}, "HSE06": {"moments_and_shares": "Hirshfeld's and Voronoi's, in our DFT code", "nearest_atoms_of_the_replaced_atom_Å": {"S": [2.39, 2.39, 2.4, 2.4, 2.4, 2.4]}, "by_charge": {"0": {"nearest_atoms_Å": {"S": [2.67, 2.67, 2.68, 2.68, 2.68, 2.68], "W": [3.26, 3.27, 3.27, 3.27, 3.28, 3.29]}, "guest_off_its_site_Å": 0.01, "largest_move_of_a_host_atom_Å": 0.31, "the_cell's_moment_μB": 1, "moment_on_the_guest_μB": 0.09, "highest_filled_orbital": {"eV": -0.47, "percent_on_the_guest": 1}, "lowest_empty_orbital": {"eV": 0.25, "percent_on_the_guest": 8}}, "-1": {"nearest_atoms_Å": {"S": [2.67, 2.67, 2.68, 2.68, 2.68, 2.68], "W": [3.26, 3.26, 3.27, 3.27, 3.27, 3.27]}, "guest_off_its_site_Å": 0.01, "largest_move_of_a_host_atom_Å": 0.3, "the_cell's_moment_μB": 2, "moment_on_the_guest_μB": 0.2, "highest_filled_orbital": {"eV": -0.04, "percent_on_the_guest": 7}, "lowest_empty_orbital": {"eV": 0.73, "percent_on_the_guest": 8}}, "-2": {"nearest_atoms_Å": {"S": [2.67, 2.67, 2.67, 2.67, 2.67, 2.67], "W": [3.24, 3.24, 3.25, 3.25, 3.26, 3.26]}, "guest_off_its_site_Å": 0.02, "largest_move_of_a_host_atom_Å": 0.31, "the_cell's_moment_μB": 1, "moment_on_the_guest_μB": 0.11, "highest_filled_orbital": {"eV": 0.43, "percent_on_the_guest": 8}, "lowest_empty_orbital": {"eV": 1.1, "percent_on_the_guest": 9}}, "-3": {"no_atom_moved_in_this_functional": true, "nearest_atoms_Å": {"S": [2.66, 2.66, 2.67, 2.67, 2.67, 2.67], "W": [3.23, 3.23, 3.23, 3.23, 3.25, 3.25]}, "guest_off_its_site_Å": 0.02, "largest_move_of_a_host_atom_Å": 0.29, "the_cell's_moment_μB": 0, "highest_filled_orbital": {"eV": 0.86, "percent_on_the_guest": 9}, "lowest_empty_orbital": {"eV": 1.78, "percent_on_the_guest": 0}}}}, "DD-RSH-CAM": {"moments_and_shares": "Hirshfeld's and Voronoi's, in our DFT code", "nearest_atoms_of_the_replaced_atom_Å": {"S": [2.39, 2.39, 2.4, 2.4, 2.4, 2.4]}, "by_charge": {"0": {"nearest_atoms_Å": {"S": [2.67, 2.67, 2.68, 2.68, 2.69, 2.69], "W": [3.26, 3.27, 3.27, 3.27, 3.28, 3.29]}, "guest_off_its_site_Å": 0.01, "largest_move_of_a_host_atom_Å": 0.31, "the_cell's_moment_μB": 1, "moment_on_the_guest_μB": 0.09, "highest_filled_orbital": {"eV": -0.45, "percent_on_the_guest": 2}, "lowest_empty_orbital": {"eV": 0.31, "percent_on_the_guest": 8}}, "-1": {"nearest_atoms_Å": {"S": [2.68, 2.68, 2.68, 2.68, 2.69, 2.69], "W": [3.26, 3.26, 3.27, 3.27, 3.27, 3.27]}, "guest_off_its_site_Å": 0.01, "largest_move_of_a_host_atom_Å": 0.31, "the_cell's_moment_μB": 2, "moment_on_the_guest_μB": 0.2, "highest_filled_orbital": {"eV": -0.03, "percent_on_the_guest": 8}, "lowest_empty_orbital": {"eV": 0.78, "percent_on_the_guest": 8}}, "-2": {"nearest_atoms_Å": {"S": [2.67, 2.67, 2.67, 2.67, 2.68, 2.68], "W": [3.24, 3.24, 3.25, 3.25, 3.25, 3.26]}, "guest_off_its_site_Å": 0.02, "largest_move_of_a_host_atom_Å": 0.31, "the_cell's_moment_μB": 1, "moment_on_the_guest_μB": 0.11, "highest_filled_orbital": {"eV": 0.43, "percent_on_the_guest": 9}, "lowest_empty_orbital": {"eV": 1.13, "percent_on_the_guest": 9}}, "-3": {"nearest_atoms_Å": {"S": [2.67, 2.67, 2.68, 2.68, 2.68, 2.68], "W": [3.22, 3.23, 3.23, 3.24, 3.25, 3.25]}, "guest_off_its_site_Å": 0.01, "largest_move_of_a_host_atom_Å": 0.29, "the_cell's_moment_μB": 0, "highest_filled_orbital": {"eV": 0.83, "percent_on_the_guest": 9}, "lowest_empty_orbital": {"eV": 1.85, "percent_on_the_guest": 0}}}}}, "structure": {"host": {"relaxed_in": "r²SCAN+rVV10", "relaxed_by": "our DFT code", "cell": {"a": 3.17, "c": 12.494}, "sites": [["W", "2c", "1/3", "2/3", 0.25], ["S", "4f", "1/3", "2/3", 0.6249]], "starting_structure": "a measured one from the Crystallography Open Database"}, "defect_in_r²SCAN+rVV10": {"supercell_vectors_Å": [[9.511, 0.0, 0.0], [4.756, 8.237, 0.0], [0.0, 0.0, 12.494]], "the_16_nearest_atoms_from_the_guest_by_charge_Å": {"0, not settled": [["S", 1.82, -1.06, -1.64], ["S", 1.81, -1.06, 1.65], ["S", -1.83, -1.05, -1.64], ["S", -0.02, 2.11, -1.64], ["S", -1.82, -1.05, 1.65], ["S", -0.02, 2.11, 1.65], ["W", 3.26, -0.06, 0.01], ["W", 1.57, 2.85, 0.01], ["W", -1.68, -2.81, 0.01], ["W", -3.28, -0.05, 0.01], ["W", 1.68, -2.82, 0.01], ["W", -1.6, 2.87, 0.01], ["S", 3.14, 1.82, -1.53], ["S", 3.14, 1.82, 1.54], ["S", 0.0, -3.64, -1.53], ["S", 0.0, -3.64, 1.54]], "-1, not settled": [["S", -1.82, -1.05, -1.65], ["S", -1.81, -1.04, 1.66], ["S", 1.83, -1.05, -1.66], ["S", 1.83, -1.05, 1.66], ["S", 0.0, 2.11, -1.65], ["S", 0.0, 2.11, 1.66], ["W", 1.66, -2.8, 0.0], ["W", -1.59, 2.84, 0.01], ["W", -1.67, -2.81, 0.01], ["W", 1.58, 2.86, 0.01], ["W", 3.27, -0.06, 0.01], ["W", -3.27, -0.04, 0.01], ["S", 3.14, 1.82, -1.53], ["S", 3.14, 1.82, 1.54], ["S", -3.16, 1.83, -1.53], ["S", 0.0, -3.65, -1.53]], "-2": [["S", -1.81, -1.03, -1.67], ["S", -1.8, -1.03, 1.68], ["S", 1.84, -1.01, -1.66], ["S", 1.84, -1.01, 1.66], ["S", 0.03, 2.11, -1.65], ["S", 0.03, 2.1, 1.66], ["W", -1.63, -2.78, 0.0], ["W", -3.23, 0.0, 0.0], ["W", 1.69, -2.77, 0.0], ["W", 3.26, 0.01, 0.0], ["W", -1.56, 2.86, 0.01], ["W", 1.62, 2.84, 0.0], ["S", 0.03, -3.61, -1.53], ["S", 0.04, -3.61, 1.54], ["S", -3.13, 1.86, -1.53], ["S", -3.13, 1.86, 1.54]], "-3": [["S", -1.79, -1.03, 1.68], ["S", -1.79, -1.03, -1.68], ["S", 1.82, -1.02, -1.67], ["S", 1.82, -1.02, 1.68], ["S", 0.02, 2.09, 1.68], ["S", 0.02, 2.09, -1.67], ["W", 1.66, -2.77, 0.0], ["W", -1.63, -2.79, 0.0], ["W", -1.57, 2.82, 0.0], ["W", -3.23, -0.01, 0.0], ["W", 1.6, 2.83, 0.0], ["W", 3.25, -0.03, 0.0], ["S", 0.02, -3.63, -1.54], ["S", 0.02, -3.64, 1.54], ["S", -3.14, 1.85, 1.54], ["S", -3.15, 1.85, -1.54]]}}}, "notes": {"on all the methods": ["Charges from +1 to −3 were calculated, in a supercell of 54 atoms whose images lie 9.5 Å apart. There, at one mean-value k-point, away from Γ, VASP relaxed 51 defect structures with PBEsol, and then, with r²SCAN+rVV10, the best at each charge that the defect held. A relaxation stops, often at its first step in the second functional, once it is predicted to gain under 4 meV more in the first or 8 meV in the second (16 after its first step), and that gain is counted. One that runs out of steps may have up to 50 meV left. The size correction (after Kumagai and Oba) uses a static permittivity of 5.4 to 13.3 by axis. That correction takes the crystal as uniform, and served for the search's comparisons of sites, structures and spins in PBEsol and r²SCAN+rVV10, and for relaxation energies. For the formation energies and levels it was then replaced, in each functional and supercell, by a like correction for a Gaussian charge in a stack of dielectric slabs, one for each layer, with 0.8 Å of vacuum between them and the same overall permittivities. That includes a dipole across the nearest gap between layers, whose size was matched to the far atoms' potentials. None of the tests against measurements used the slabs. Of the structures in PBEsol, 28 began from random distortions, at charges of +1, 0, −1, −2 and −3. Where PBEsol left other forms near the best there, the lowest few were relaxed in r²SCAN+rVV10 too. That stage found no clearly lower state that is counted.", "This La has its usual valence at a charge of −1, so at −3 the last electrons may be trapped on the host's atoms beside it.", "At a charge of 0, −1 and −2 the larger supercell changed the energy by far more than is usual, so the two cells may have relaxed to different structures, and the energies and levels there are less sure.", "Only the nearest neighbours are listed, so longer bonds may be left out.", "Every value leaves out spin–orbit coupling, which in r²SCAN+rVV10 narrows the host's gap by 0.05 eV (4%).", "The host was relaxed with its symmetry kept. On a coarser k-mesh that both codes took, VASP's gap with the supercell's PAW files differs from our DFT code's in HSE06 by +0.033 eV (+2.1%), and in DD-RSH-CAM by +0.042 eV (+2.6%). The conduction-band bottom is set by our DFT code's gap, so depths below it from VASP's cells would change by as much against VASP's own.", "DD-RSH-CAM's share of exact exchange comes from the electronic permittivity in r²SCAN, and wasn't made self-consistent. Fitted to the screening in the random-phase approximation on r²SCAN's bands, its inverse range is 1.40 Å⁻¹.", "The search can still miss a lower structure. In 91 settled defects of a random sample, twelve further random starting structures at each charge that they held lowered the least energy at some Fermi level by over 0.1 eV in 11, in r²SCAN's first supercell. The median of those falls was 0.4 eV (17% of the gap), and the largest 1.9 eV. Counting unstable charges too, 27 of 424 states fell by over 0.1 eV. This record's values include no such further random structures.", "To scale any error here, 0.1 eV is 6.3% of this crystal's gap in HSE06. The tests and other runs of ours that the methods' notes cite mostly used earlier builds of the programs."], "on r²SCAN+rVV10": ["Aligned by the mean electrostatic potential, HSE06's valence-band top lies 0.25 eV below r²SCAN+rVV10's, and its conduction-band bottom 0.19 eV above r²SCAN+rVV10's, whose gap is 1.15 eV with the supercell's settings. Unless it is said below, a deep level stays put while those edges move, so its depth changes by that edge's shift.", "With r²SCAN+rVV10, VASP also relaxed the states that are stable or nearly so in a larger supercell, of 114 atoms whose images lie 13.8 Å apart, and corrected them likewise. That changed their energies by −0.67 eV at 0, −0.52 eV at −1, −0.62 eV at −2 and −0.57 eV at −3. In that cell they and the perfect crystal were last relaxed with four k-points in place of one, which by itself changed their energies by up to 0.03 eV. One more state was run in that cell, but at a charge of +1, a carrier that was held in the first cell didn't stay localised there by our test, which can be too strict, so its energy is less sure. The results include those changes, while the structures and the relaxation that follows a capture are the first cell's. Any other charge takes the change of the nearest one that was repeated. Counting from the valence-band top, the first cell alone gave (0/−1) at 0.22 eV; (−1/−2) at 0.72 eV; (−2/−3) at 1.20 eV. A still larger cell might move (0/−1), (−1/−2) and the formation energy by up to as much again, either way.", "No positive state was found to be stable in the gap (though the crossing (+1/0) lies only 0.24 eV inside the valence band).", "At a charge of −1, with two unpaired electrons and 85% of the atoms' spin on six W and one La, it has 6 S at 2.68 Å and 2 W at 3.26 Å, where W had 6 S at 2.41 Å and 2 W at 3.17 Å. At a charge of 0, with one unpaired electron and 59% of the atoms' spin on two W, it has 6 S at 2.67 Å and 2 W at 3.26 Å, where W had 6 S at 2.41 Å and 2 W at 3.17 Å. At a charge of −2, with one unpaired electron and 78% of the atoms' spin on four W and one La, it has 6 S at 2.67 Å and 5 W at 3.22 to 3.26 Å, where W had 6 S at 2.41 Å and 5 W at 3.17 Å. At a charge of −3, it has 6 S at 2.67 Å and 4 W at 3.23 Å, where W had 6 S at 2.41 Å and 4 W at 3.17 Å.", "At a charge of 0 the defect can capture an electron from the conduction-band bottom, which frees 1.21 eV. The atoms then move, by 0.7 amu^½ Å in mass-weighted distance, and give 0.03 eV to phonons, so the emission peaks at 1.18 eV. They relax too little within the cell for the phonons' energy to be told from noise, but by a classical estimate the band is 0.10 eV wide at half its height at 300 K. As it came, that energy is 34 meV, for a Huang–Rhys factor of 0.9, which is only for information. The two states' parabolas cross 10.8 eV up, which is the classical barrier to capture without light. Any error in HSE06's gap passes into these energies. With so little relaxation the barrier can't be told from noise either. In our tests of an earlier version of this method in GaN, emission peaks were 0.15 to 0.9 eV too low, or 4 to 26% of its gap.", "Each layer's mean position in its plane was held, since in a supercell one defect can make whole layers slide, as it couldn't in a large crystal. Where La has a partly filled d or f shell, its levels are less sure, since r²SCAN misplaces such a shell. The spin isn't settled, since in the first supercell, with three unpaired electrons the charge of 0 lies only about 0.07 eV higher than with one; and with no unpaired electrons the charge of −1 lies only about 0.11 eV higher than with two.", "These numbers aren't settled, and are only for information. With the Fermi level at the valence-band top, the formation energy came out at 6.32 eV at a charge of +1.", "The chemical potentials rest on energies at 0 K in r²SCAN+rVV10, by our DFT code, of the elements, the host and any competing phases, each relaxed within its symmetry and searched for lower magnetic states in small cells. Those phases were picked from lists of known and predicted crystals by earlier calculations and learned potentials' estimates, so one may have been missed. Unmeasured cells that seem to be only the host with a little of the guest weren't counted.", "The formation energy depends only on the difference between the two chemical potentials, and other pairs may give the same."], "on HSE06": ["Our DFT code then relaxed the perfect cell and seven of the defect's structures in HSE06, on the same lattice but without dispersion forces. The perfect cell's atoms moved by up to 0.01 Å, which gained 0.04 eV, and the defect's structures were given the same moves beforehand. The valence-band top and the gap of 1.59 eV are HSE06's by our DFT code for the crystal's own cell, whose atoms were relaxed likewise, but on a k-mesh and with its symmetry kept. That widened the gap by 0.01 eV.", "At each structure's end our DFT code searched for a lower electronic state, with the net spin free. The atoms were held in that search, so it can miss a state that is lower only once they have moved. For the states that count it found none more than 0.03 eV lower.", "With r²SCAN+rVV10, VASP also relaxed the states that are stable or nearly so in a larger supercell, of 114 atoms whose images lie 13.8 Å apart, and corrected them likewise. That changed their energies by −0.67 eV at 0, −0.52 eV at −1, −0.62 eV at −2 and −0.57 eV at −3. In that cell they and the perfect crystal were last relaxed with four k-points in place of one, which by itself changed their energies by up to 0.03 eV. One more state was run in that cell, but at a charge of +1, a carrier that was held in the first cell didn't stay localised there by our test, which can be too strict, so its energy is less sure. HSE06 wasn't run in that cell, and its energies at those charges are given the same changes. A still larger cell might move a level by up to as much again, either way. Any other charge takes the change of the nearest one that was repeated.", "As the Fermi level rises through the gap, the defect's charge goes from 0 to −1, then −2, then −3. (0/−1) lies 0.25 eV above the valence-band top and 1.34 eV below the conduction-band bottom. (−1/−2) lies 0.48 eV above the valence-band top and 1.11 eV below the conduction-band bottom. (−2/−3) lies 1.12 eV above the valence-band top and 0.47 eV below the conduction-band bottom. No positive state was found to be stable in the gap (though the crossing (+1/0) lies only 0.44 eV inside the valence band).", "Counting from the valence-band top, the study from r²SCAN+rVV10's energies, in HSE06's gap of 1.58 eV on r²SCAN's structure, has (0/−1) at 0.37 eV; (−1/−2) at 0.62 eV; (−2/−3) at 1.26 eV.", "At a charge of −1, with two unpaired electrons and 74% of the atoms' spin on six W and one La, it has 6 S at 2.68 Å, where W had 6 S at 2.40 Å. At a charge of 0, with one unpaired electron and 80% of the atoms' spin on six W, it has 6 S at 2.68 Å, where W had 6 S at 2.40 Å. At a charge of −2, with one unpaired electron and 69% of the atoms' spin on four W and one La, it has 6 S at 2.67 Å and 4 W at 3.24 Å, where W had 6 S at 2.40 Å and 4 W at 3.17 Å. At a charge of −3, it has 6 S at 2.67 Å and 4 W at 3.23 Å, where W had 6 S at 2.40 Å and 4 W at 3.17 Å.", "The defect's own relaxation in HSE06 gained 0.02 eV at +1, 0.01 eV at 0, 0.00 eV at −1, 0.01 eV at −2 and 0.00 eV at −3.", "At a charge of 0 the defect can capture an electron from the conduction-band bottom, which frees 1.34 eV. The atoms then move, by 0.6 amu^½ Å in mass-weighted distance, and give 0.02 eV to phonons, so the emission peaks at 1.32 eV. They relax too little within the cell for the phonons' energy to be told from noise, but by a classical estimate the band is 0.08 eV wide at half its height at 300 K. As it came, that energy is 32 meV, for a Huang–Rhys factor of 0.8, which is only for information. The two states' parabolas cross 18.1 eV up, which is the classical barrier to capture without light. Any error in HSE06's gap passes into these energies. With so little relaxation the barrier can't be told from noise either. This hybrid's light, as it's calculated here, wasn't checked against measurement.", "Each layer's mean position in its plane was held, since in a supercell one defect can make whole layers slide, as it couldn't in a large crystal. Where La has a partly filled d or f shell, its levels are less sure, since its starting structures and spins come from semilocal functionals, and a hybrid too can misplace such a shell.", "The charge −1 is stable by only 0.11 eV, which is within this method's error, so it may not be stable at all."], "on DD-RSH-CAM": ["Our DFT code then relaxed the perfect cell and seven of the defect's structures in DD-RSH-CAM, on the same lattice but without dispersion forces. The perfect cell's atoms moved by up to 0.01 Å, which gained 0.03 eV, and the defect's structures were given the same moves beforehand. The valence-band top and the gap of 1.62 eV are DD-RSH-CAM's by our DFT code for the crystal's own cell, whose atoms were relaxed likewise, but on a k-mesh and with its symmetry kept. That widened the gap by 0.01 eV. DD-RSH-CAM's share of exact exchange falls from 100% at short range to 9% at long range, which is the inverse of the crystal's electronic permittivity, and is half way between at 0.3 Å. Where a band edge is made of d levels whose shell isn't full, DD-RSH-CAM's gap can be far too wide: by 1 to 3 eV in the monoxides from MnO to NiO (Liu et al., 2020, J. Phys.: Condens. Matter 32, 015502). In our tests it is 0.7 eV too wide in TiO₂, whose shell is empty, and in LiCoO₂, whose cobalt has no moment, it is 6.5 eV where HSE06 gives 4.2.", "At each structure's end our DFT code searched for a lower electronic state, with the net spin free. The atoms were held in that search, so it can miss a state that is lower only once they have moved. For the states that count it found none more than 0.03 eV lower.", "With r²SCAN+rVV10, VASP also relaxed the states that are stable or nearly so in a larger supercell, of 114 atoms whose images lie 13.8 Å apart, and corrected them likewise. That changed their energies by −0.67 eV at 0, −0.52 eV at −1, −0.62 eV at −2 and −0.57 eV at −3. In that cell they and the perfect crystal were last relaxed with four k-points in place of one, which by itself changed their energies by up to 0.03 eV. One more state was run in that cell, but at a charge of +1, a carrier that was held in the first cell didn't stay localised there by our test, which can be too strict, so its energy is less sure. DD-RSH-CAM wasn't run in that cell, and its energies at those charges are given the same changes. A still larger cell might move a level by up to as much again, either way. Any other charge takes the change of the nearest one that was repeated.", "As the Fermi level rises through the gap, the defect's charge goes from 0 to −1, then −2, then −3. (0/−1) lies 0.29 eV above the valence-band top and 1.33 eV below the conduction-band bottom. (−1/−2) lies 0.53 eV above the valence-band top and 1.09 eV below the conduction-band bottom. (−2/−3) lies 1.16 eV above the valence-band top and 0.46 eV below the conduction-band bottom. No positive state was found to be stable in the gap (though the crossing (+1/0) lies only 0.36 eV inside the valence band).", "Counting from the valence-band top, the study from r²SCAN+rVV10's energies, in HSE06's gap of 1.6 eV, has (0/−1) at 0.37 eV; (−1/−2) at 0.62 eV; (−2/−3) at 1.26 eV. That puts (0/−1) 1.21 eV, (−1/−2) 0.96 eV and (−2/−3) 0.32 eV below HSE06's conduction-band bottom.", "At a charge of −1, with two unpaired electrons and 74% of the atoms' spin on six W and one La, it has 6 S at 2.68 Å and 6 W at 3.27 Å, where W had 6 S at 2.40 Å and 6 W at 3.17 Å. At a charge of 0, with one unpaired electron and 80% of the atoms' spin on six W, it has 6 S at 2.68 Å and 1 W at 3.26 Å, where W had 6 S at 2.40 Å and 1 W at 3.17 Å. At a charge of −2, with one unpaired electron and 69% of the atoms' spin on four W and one La, it has 6 S at 2.67 Å and 5 W at 3.25 Å, where W had 6 S at 2.40 Å and 5 W at 3.17 Å. At a charge of −3, it has 6 S at 2.67 Å and 6 W at 3.24 Å, where W had 6 S at 2.40 Å and 6 W at 3.17 Å.", "The defect's own relaxation in DD-RSH-CAM gained 0.01 eV at +1, 0.01 eV at 0, 0.01 eV at −1, 0.01 eV at −2 and 0.00 eV at −3.", "At a charge of 0 the defect can capture an electron from the conduction-band bottom, which frees 1.33 eV. The atoms then move, by 0.6 amu^½ Å in mass-weighted distance, and give 0.02 eV to phonons, so the emission peaks at 1.30 eV. They relax too little within the cell for the phonons' energy to be told from noise, but by a classical estimate the band is 0.08 eV wide at half its height at 300 K. As it came, that energy is 32 meV, for a Huang–Rhys factor of 0.7, which is only for information. The two states' parabolas cross 18.0 eV up, which is the classical barrier to capture without light. Any error in DD-RSH-CAM's gap passes into these energies. With so little relaxation the barrier can't be told from noise either. This hybrid's light, as it's calculated here, wasn't checked against measurement.", "Each layer's mean position in its plane was held, since in a supercell one defect can make whole layers slide, as it couldn't in a large crystal. Where La has a partly filled d or f shell, its levels are less sure, since its starting structures and spins come from semilocal functionals, and a hybrid too can misplace such a shell."]}, "run_times": ["HSE06 single point, with a search for lower states, in our DFT code (54 atoms): 169 s on 8 vCPUs (AMD EPYC).", "HSE06 relaxation, with a search for lower states, in our DFT code (54 atoms): 97 s on 8 vCPUs (AMD EPYC).", "HSE06 band edges of the host in our DFT code (6 atoms): 5 s on 16 vCPUs (AMD EPYC).", "HSE06 relaxation of the host's own cell in our DFT code (6 atoms): 15 s on 8 vCPUs (AMD EPYC).", "HSE06 band edges of the host in our DFT code (6 atoms): 19 s on 8 vCPUs (AMD EPYC).", "HSE06 relaxation, with a search for lower states, in our DFT code, 7 runs (54 atoms): 18 to 46 s each on one H200.", "DD-RSH-CAM single point, with a search for lower states, in our DFT code (54 atoms): 373 s on 8 vCPUs (AMD EPYC).", "DD-RSH-CAM relaxation, with a search for lower states, in our DFT code (54 atoms): 121 s on 8 vCPUs (AMD EPYC).", "DD-RSH-CAM band edges of the host in our DFT code (6 atoms): 8 s on 16 vCPUs (AMD EPYC).", "DD-RSH-CAM relaxation of the host's own cell in our DFT code (6 atoms): 13 s on 8 vCPUs (AMD EPYC).", "DD-RSH-CAM band edges of the host in our DFT code (6 atoms): 12 s on 8 vCPUs (AMD EPYC).", "DD-RSH-CAM relaxation, with a search for lower states, in our DFT code, 7 runs (54 atoms): 22 to 65 s each on one H200.", "HSE06 single point, with a search for lower states, in our DFT code (54 atoms): 24 s on one H200.", "DD-RSH-CAM single point, with a search for lower states, in our DFT code (54 atoms): 31 s on one H200.", "HSE06 single point of a reference in our DFT code, 2 runs (1 to 4 atoms): 14 to 60 s each on 8 vCPUs (AMD EPYC, Intel Xeon).", "r²SCAN+rVV10 single point, with a search for lower states, in our DFT code, 5 runs (54 atoms): 24 to 364 s each on 8 vCPUs (AMD EPYC, Intel Xeon).", "r²SCAN+rVV10 single point of a reference in our DFT code, 2 runs (1 to 4 atoms): 5 to 11 s each on 8 vCPUs (Intel Xeon).", "G₀W₀ of the host in our DFT code (6 atoms): 26 s on 16 vCPUs (Intel Xeon).", "G₀W₀ of a doped supercell in our DFT code (54 atoms): 172 s on 16 vCPUs (Intel Xeon)."]}